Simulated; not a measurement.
{"material": "amorphous Ge₁₆Se₆₄Te₂₀", "family": "infrared chalcogenide glasses", "design": {"base": "Se", "second": "Te", "second_percent": 20, "third": "Ge", "third_percent": 16, "fourth": null, "fourth_percent": 0}, "nominal_atomic_percent": {"Ge": 16.0, "Se": 64.0, "Te": 20.0}, "method": "One cell of this glass, which learned potentials quenched from the melt and DFT then relaxed. One cell's values scatter about the glass's. The melts were cooled under a load, which was chosen to bring six trial glasses near their measured densities. So fast a quench leaves more disorder than a real glass has, and the composition may really crystallise or unmix. VASP then calculated the cells in r²SCAN+rVV10 at one k-point, without spin. A cell counts as relaxed if no force is over 0.15 eV/Å. A learned potential proposes how the ions follow a strain or a field, and directions in which it slides are pinned. That can leave one cell's modulus a fifth too high. The moduli are Voigt's averages, an upper bound. Neighbours are counted within 0.4 Å of the sum of their covalent radii but not across four-membered rings, and their means are over the atoms. The mean bond length averages each kind of bond's median. The formation energy is from the elements' crystals and molecules, whose runs had their own cutoff and k-meshes, with no correction. The electrons' responses are plain r²SCAN's. The spectrum is of independent electrons on a finer mesh, with the empty bands raised by HSE06's shift. Tauc's line is fitted where α is 100,000 to 400,000 per cm. The index is at 1550 nm, from that spectrum alone. The index leaves out the defects' absorption, below the Tauc gap or under 0.25 eV in r²SCAN. A nearly gapless cell's index can be a fifth from the others'.", "check_against_measurements": {"summary": "Against measurements on chalcogenide films and glasses, this method's mean error, and its root-mean-square error in a change, were: density 3% low and 4% (32 cases, and 1 with no value); Young's modulus 14% low and 20% (32 cases); index 7% high and 11% (18 cases); dielectric constant κ 4% high and 24% (8 cases, and 2 with no value); Tauc gap 22% low and 29% (27 cases). Over amorphous materials of all sorts, they were 1% high and 2% for 50 bond lengths, and 1% high and 13% for 53 coordination numbers. Between like materials the Tauc gap did no better than predicting no change. There were too few cases to judge dielectric constant κ. No formation energy or thermal conductivity was compared.", "properties": {"density": {"bar": "met", "least_change_taken_as_resolved": "10%"}, "Young's modulus": {"bar": "missed, with an error in a change of 20%, against a bar of 13% and 44% for predicting no change", "least_change_taken_as_resolved": "22%"}, "refractive index": {"bar": "missed, with an error in a change of 11%, against a bar of 3.5% and 22% for predicting no change", "least_change_taken_as_resolved": "13%"}, "mean bond length": {"bar": "missed, with an error in a change of 2.7% among films, against a bar of 2% and 22% for predicting no change", "least_change_taken_as_resolved": "4%"}, "mean coordination number": {"bar": "missed, with an error in a change of 13% (15% among films), against a bar of 10% and 69% for predicting no change", "least_change_taken_as_resolved": "17%"}}, "failed": {"Tauc gap, between like materials": "an error in a change of 29%, against a bar of 9% and 24% for predicting no change"}}, "atoms_in_the_cell": {"Ge": 16, "Se": 64, "Te": 20}, "density_g_per_cm3": 4.561, "youngs_modulus_gpa": 15.034, "mean_coordination": 2.36, "mean_bond_length_angstrom": 2.46, "formation_energy_ev_per_atom": -0.048, "static_dielectric_constant": 13.873, "refractive_index": 2.899, "tauc_gap_ev": 1.19, "bulk_modulus_gpa": 10.994, "shear_modulus_gpa": 5.909, "electronic_dielectric_constant": 8.07, "hse06_gap_between_levels_at_gamma_ev": 1.113, "failures": [], "structure_from_the_learned_potential": {"cubic_cell_side_angstrom": 14.795, "positions_angstrom": {"Ge": [[3.659, 12.875, 13.531], [6.913, 6.757, 14.244], [7.66, 8.829, 8.903], [5.288, 10.904, 10.943], [3.221, 4.228, 9.08], [12.584, 3.785, 0.577], [13.978, 4.564, 12.17], [10.615, 9.908, 10.81], [0.052, 5.782, 3.054], [5.752, 4.503, 11.746], [9.162, 8.826, 14.0], [7.019, 9.371, 5.944], [1.329, 6.493, 11.009], [1.561, 3.243, 0.942], [13.551, 10.088, 13.212], [8.371, 3.332, 10.745]], "Se": [[3.697, 2.945, 14.719], [5.407, 14.329, 14.343], [8.967, 6.64, 13.082], [3.663, 11.251, 9.191], [4.816, 5.532, 2.03], [6.724, 12.814, 11.146], [12.903, 4.427, 2.874], [14.42, 11.877, 11.925], [12.485, 8.702, 11.615], [6.599, 7.435, 7.282], [2.616, 3.532, 4.403], [1.35, 2.135, 3.027], [4.335, 10.662, 13.087], [7.362, 3.182, 12.909], [13.741, 0.384, 4.85], [13.382, 2.289, 11.731], [13.522, 10.483, 5.807], [2.773, 14.049, 11.614], [1.092, 3.439, 8.449], [1.752, 8.653, 11.894], [1.512, 4.74, 12.587], [4.893, 6.292, 13.029], [6.344, 8.813, 10.877], [1.096, 5.212, 5.137], [1.409, 5.599, 1.137], [4.052, 0.008, 3.947], [9.87, 0.007, 11.801], [8.102, 1.343, 9.554], [7.061, 5.165, 9.906], [9.864, 1.656, 5.941], [7.891, 10.803, 7.645], [0.153, 13.503, 3.788], [4.639, 3.825, 7.213], [12.596, 14.006, 6.582], [0.525, 8.595, 13.881], [9.31, 10.739, 12.604], [10.721, 11.69, 9.247], [4.686, 7.466, 3.367], [4.595, 13.15, 8.242], [8.371, 8.999, 4.032], [3.091, 6.558, 9.396], [12.156, 5.576, 7.153], [7.032, 8.99, 0.245], [12.717, 5.626, 13.878], [10.491, 4.388, 10.509], [13.969, 5.884, 10.184], [1.826, 12.534, 0.217], [5.048, 10.504, 5.251], [10.327, 3.15, 0.43], [9.8, 8.032, 9.539], [0.666, 0.065, 8.853], [6.477, 12.405, 5.215], [14.065, 6.965, 6.876], [14.04, 8.018, 2.887], [9.985, 5.061, 3.815], [4.029, 3.044, 10.998], [7.02, 5.269, 1.298], [4.101, 0.823, 0.999], [8.368, 0.381, 4.586], [4.112, 11.099, 1.803], [13.466, 9.088, 7.683], [4.324, 1.51, 7.43], [0.142, 13.458, 13.581], [10.997, 8.574, 0.744]], "Te": [[14.539, 12.731, 7.602], [11.419, 14.279, 13.858], [7.626, 4.47, 4.7], [12.056, 2.671, 9.544], [3.029, 8.895, 1.849], [2.393, 13.358, 5.157], [6.306, 13.374, 2.885], [1.055, 9.513, 3.868], [8.912, 12.29, 1.765], [1.709, 1.358, 6.906], [14.338, 1.923, 14.713], [9.912, 0.566, 1.018], [7.016, 2.221, 3.264], [12.256, 10.742, 0.592], [10.723, 9.893, 4.817], [5.004, 14.589, 10.43], [10.506, 12.576, 3.95], [8.13, 2.866, 7.298], [11.491, 14.048, 10.038], [10.33, 6.684, 5.757]]}}, "structure_relaxed_by_dft": {"cubic_cell_side_angstrom": 14.724, "positions_angstrom": {"Ge": [[3.681, 12.775, 13.471], [6.885, 6.699, 14.182], [7.66, 8.821, 8.841], [5.253, 10.752, 10.924], [3.14, 4.171, 9.097], [12.581, 3.913, 0.632], [13.918, 4.574, 12.121], [10.615, 9.877, 10.784], [0.177, 5.734, 3.078], [5.697, 4.495, 11.705], [9.169, 8.764, 13.965], [6.84, 9.474, 5.926], [1.322, 6.502, 10.921], [1.609, 3.247, 0.923], [13.519, 10.103, 13.202], [8.277, 3.238, 10.628]], "Se": [[3.817, 2.927, 0.066], [5.485, 14.277, 13.984], [8.933, 6.594, 12.995], [3.557, 11.014, 9.208], [4.763, 5.6, 2.025], [6.623, 12.716, 11.06], [12.796, 4.588, 2.906], [14.316, 12.0, 12.029], [12.501, 8.696, 11.587], [6.559, 7.46, 7.208], [2.691, 3.097, 4.406], [1.122, 2.163, 2.938], [4.324, 10.536, 13.07], [7.31, 3.147, 12.834], [13.443, 0.337, 4.853], [13.262, 2.301, 11.712], [13.536, 10.28, 5.669], [2.664, 13.792, 11.52], [0.967, 3.426, 8.56], [1.748, 8.683, 11.754], [1.533, 4.783, 12.519], [4.835, 6.274, 13.007], [6.425, 8.726, 10.861], [1.365, 5.172, 5.037], [1.433, 5.6, 1.079], [4.005, 0.486, 4.02], [9.721, 14.649, 11.85], [7.923, 1.229, 9.465], [6.989, 5.119, 9.827], [9.889, 1.731, 5.936], [7.798, 10.839, 7.622], [0.059, 13.558, 3.707], [4.532, 3.658, 7.212], [12.475, 13.679, 6.565], [0.626, 8.654, 13.802], [9.305, 10.706, 12.582], [10.625, 11.655, 9.213], [4.735, 7.594, 3.308], [4.428, 12.85, 8.113], [8.158, 9.087, 3.997], [3.103, 6.513, 9.315], [12.234, 5.428, 7.079], [7.037, 8.913, 0.305], [12.674, 5.711, 13.804], [10.371, 4.311, 10.265], [13.884, 5.868, 10.112], [1.98, 12.457, 0.383], [4.856, 10.656, 5.273], [10.344, 3.228, 0.277], [9.806, 8.02, 9.468], [0.551, 14.629, 8.791], [6.294, 12.549, 5.136], [14.153, 6.815, 6.674], [14.102, 7.982, 2.801], [9.641, 5.333, 3.891], [3.987, 2.992, 10.987], [6.969, 5.219, 1.314], [4.375, 0.788, 0.969], [8.55, 0.353, 4.532], [4.267, 11.244, 1.83], [13.711, 8.919, 7.587], [4.069, 1.4, 7.466], [0.08, 13.405, 13.865], [11.019, 8.493, 0.749]], "Te": [[14.53, 12.482, 7.445], [11.412, 14.22, 13.791], [7.383, 4.363, 4.678], [12.07, 2.635, 9.461], [3.146, 8.994, 1.799], [2.351, 13.629, 5.039], [6.552, 13.309, 2.728], [1.04, 9.561, 3.863], [8.919, 12.111, 1.733], [1.444, 1.387, 6.901], [14.251, 1.999, 14.635], [10.067, 0.773, 1.044], [7.104, 2.107, 3.166], [12.231, 10.706, 0.674], [10.522, 9.633, 4.835], [4.826, 14.392, 10.255], [10.57, 12.325, 3.892], [7.939, 2.712, 7.217], [11.315, 14.008, 10.005], [10.181, 6.487, 6.101]]}}, "run_times": ["melt and quench on a learned NEP in LAMMPS, and an anneal on PET-MAD-S 1.6, 6 runs (100 atoms): 767 to 1,535 s each on 4 vCPUs (AMD EPYC, Intel Xeon).", "r²SCAN+rVV10 relaxation in VASP, 6 runs (100 atoms): 934 to 1,643 s each on 16 vCPUs (AMD EPYC).", "r²SCAN response to a field in VASP, with no result, 2 runs: 140 to 226 s each on 16 vCPUs (AMD EPYC).", "r²SCAN+rVV10 elastic constants in VASP, 6 runs (100 atoms): 1,007 to 2,092 s each on 16 vCPUs (AMD EPYC, Intel Xeon).", "HSE06 levels in VASP, 4 runs (100 atoms): 164 to 2,286 s each on 16 vCPUs (AMD EPYC, Intel Xeon).", "r²SCAN optical spectrum in VASP, 4 runs (100 atoms): 897 to 1,235 s each on 16 vCPUs (AMD EPYC).", "r²SCAN response to a field in VASP, 2 runs (100 atoms): 1,912 to 2,075 s each on 16 vCPUs (AMD EPYC).", "r²SCAN+rVV10 force constants in VASP, 2 runs (100 atoms): 409 to 508 s each on 16 vCPUs (AMD EPYC)."]}